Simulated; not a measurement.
{"material": "amorphous Ta₇₁Sc₂₉ oxide", "family": "amorphous high-κ oxides", "design": {"base": "Ta", "second": "Sc", "second_percent": 29, "third": null, "third_percent": 0, "fourth": null, "fourth_percent": 0, "nitrogen": 0}, "nominal_atomic_percent": {"O": 68.85, "Sc": 9.03, "Ta": 22.12}, "method": "The learned potential PET-MAD-S 1.6 cooled 6 melts of about 100 atoms (starting temperature 4000 to 4500 K) at 88 to 98 K/ps, with its pressure corrected to DFT's, to 45% of their starting temperature, and then to 300 K in a few ps. r²SCAN+rVV10 then relaxed each glass's atoms and volume at 0 K. Springs kept the hot anions from pairing. So fast a quench leaves more disorder than a real glass has, and the composition may really crystallise or unmix. VASP then calculated the cells in r²SCAN+rVV10 at one k-point, without spin. A cell counts as relaxed if no force is over 0.15 eV/Å. A learned potential proposes how the ions follow a strain or a field, and directions in which it slides are pinned. That can leave one cell's modulus a fifth too high. The moduli are Voigt's averages, an upper bound. Neighbours are counted within 1.32 times the cation's usual distance to its three nearest anions, and their means are over the cations. The mean bond length averages each kind of bond's median. The formation energy is from the elements' crystals and molecules, whose runs had their own cutoff and k-meshes, with no correction. The electrons' responses are plain r²SCAN's. The spectrum is of independent electrons on a finer mesh, with the empty bands raised by HSE06's shift. Tauc's line is fitted where α is 30,000 to 200,000 per cm, and no gap is given where it ends well below the cells' lowest transitions. The index is at 633 nm, from ε∞ in a finite field, with that spectrum's dispersion.", "check_against_measurements": {"summary": "Against measurements on dense films and bulk glasses of oxides and oxynitrides, this method's mean error, and its root-mean-square error in a change, were: density 1% low and 5% (45 cases); Young's modulus 18% low and 21% (29 cases); index 1% high and 3% (34 cases); dielectric constant κ 3% low and 37% (76 cases); Tauc gap 13% low and 23% (31 cases, and 1 with no value). Over amorphous materials of all sorts, they were 1% high and 2% for 50 bond lengths, and 1% high and 13% for 53 coordination numbers. No formation energy or thermal conductivity was compared.", "properties": {"density": {"bar": "met", "least_change_taken_as_resolved": "12%"}, "Young's modulus": {"bar": "missed, with an error in a change of 21% (23% among films), against a bar of 11% and 64% for predicting no change", "least_change_taken_as_resolved": "26%"}, "refractive index": {"bar": "missed, with an error in a change of 4.1% among films, against a bar of 3.5% and 19% for predicting no change", "least_change_taken_as_resolved": "7%"}, "dielectric constant κ": {"bar": "missed, with an error in a change of 37% (45% among films), against a bar of 15% and 90% for predicting no change", "least_change_taken_as_resolved": "57%"}, "Tauc gap": {"bar": "missed, with an error in a change of 23%, against a bar of 9% and 39% for predicting no change", "least_change_taken_as_resolved": "26%"}, "mean bond length": {"bar": "missed, with an error in a change of 2.7% among films, against a bar of 2% and 22% for predicting no change", "least_change_taken_as_resolved": "4%"}, "mean coordination number": {"bar": "missed, with an error in a change of 13% (15% among films), against a bar of 10% and 69% for predicting no change", "least_change_taken_as_resolved": "17%"}}}, "density_g_per_cm3": {"mean": 6.908, "standard_error": 0.093, "cells": 6}, "youngs_modulus_gpa": {"mean": 101.17, "standard_error": 4.468, "cells": 6}, "refractive_index": {"mean": 2.097, "standard_error": 0.021, "cells": 4}, "static_dielectric_constant": {"mean": 17.974, "standard_error": 1.034, "cells": 4}, "tauc_gap_ev": {"mean": 4.735, "standard_error": 0.056, "cells": 4}, "mean_coordination": {"mean": 5.823, "standard_error": 0.057, "cells": 6}, "mean_bond_length_angstrom": {"mean": 2.017, "standard_error": 0.006, "cells": 6}, "formation_energy_ev_per_atom": {"mean": -3.218, "standard_error": 0.007, "cells": 6}, "reuss_lower_bound_on_youngs_modulus_gpa": 91.058, "neighbours": {"O": {"Sc": {"number": 0.796, "median_distance_angstrom": 2.119}, "Ta": {"number": 1.839, "median_distance_angstrom": 1.973}}, "Sc": {"O": {"number": 6.056, "median_distance_angstrom": 2.119}}, "Ta": {"O": {"number": 5.727, "median_distance_angstrom": 1.973}}}, "spectrum": {"note": "Near and below the gap it includes the defect states that so fast a quench leaves.", "photon_energy_ev": [3.7, 4.2, 4.7, 5.2, 5.7, 6.2, 6.7, 7.2, 7.7], "epsilon_2": [0.0, 0.0, 0.031, 0.484, 1.884, 3.768, 5.263, 5.675, 5.451]}, "notes_on_the_results": {"remarks": ["HSE06's highest filled and lowest empty levels at Γ, which may be a defect's, lie 4.63, 4.79, 4.61, 4.79 eV apart in the cells. It puts the six levels on each side of the gap 1.08 eV further apart, on average, than r²SCAN does.", "Tauc's line is fitted to the cells' mean r²SCAN spectrum of independent electrons, raised by that much, where α is 30,000 to 200,000 cm⁻¹. α first reaches 10,000 cm⁻¹ at 4.90 eV and 100,000 cm⁻¹ at 5.40 eV.", "The cells' own indices are 2.066, 2.059, 2.145, 2.116, and those cells' mean density is 6.901 g/cm³."]}, "run_times": ["melt and quench on the learned potential PET-MAD-S 1.6 (with VASP's single points, to correct its pressure), 6 runs (96 to 103 atoms): 5,459 to 7,252 s each on 4 vCPUs (AMD EPYC).", "r²SCAN+rVV10 relaxation in VASP, 6 runs (96 to 103 atoms): 519 to 4,183 s each on 16 vCPUs (AMD EPYC).", "r²SCAN response to a field in VASP, 4 runs (96 to 103 atoms): 1,844 to 2,942 s each on 16 vCPUs (AMD EPYC, Intel Xeon).", "r²SCAN+rVV10 force constants in VASP, 4 runs (96 to 103 atoms): 585 to 841 s each on 16 vCPUs (AMD EPYC, Intel Xeon).", "r²SCAN+rVV10 elastic constants in VASP, 6 runs (96 to 103 atoms): 1,205 to 1,713 s each on 16 vCPUs (AMD EPYC).", "HSE06 levels in VASP, 4 runs (96 to 103 atoms): 282 to 415 s each on 16 vCPUs (AMD EPYC, Intel Xeon).", "r²SCAN optical spectrum in VASP, 4 runs (96 to 103 atoms): 720 to 1,182 s each on 16 vCPUs (AMD EPYC)."]}